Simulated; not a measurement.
{"formula": "CoGaAlO4", "space_group": "P4_122", "property": "magnetic ordering temperature, exchange couplings and magnons", "method": {"name": "r²SCAN+U (U = 2.3 eV on Co) fit to collinear orders' energies, with a classical Monte Carlo", "program": "The DFT code and UppASD 6.0.2", "known_error": "On oxides and fluorides with a U it was mostly too low, and came within a quarter of the measured ordering temperature for 7 of 9 in our first test but only 1 of 11 in a second, where it gave 0.1 to 2 times the measured one, and it was far too high for a ferromagnetic iodide."}, "notes": ["These values belong to the calculated collinear order, which may well not be the real one, and another order would have others.", "The couplings are from the energies of collinear orders, with the relaxed crystal held. 14 runs were made, in cells of up to 56 atoms. The k-meshes have 16 to 36 points.", "The model leaves out anisotropy, which can hold a collinear order against a small gain.", "The Curie–Weiss temperature is much rougher than an ordering temperature, and can have the wrong sign where couplings compete.", "A coupling's neighbours are the number of such pairs that an atom of its first site has, on average.", "With the same couplings, quantum spins S would have mean-field and Curie–Weiss temperatures (S + 1)/S times as large as these classical ones.", "With a U the couplings and magnons may still be too strong. Classical spins order too low, which can hide that in the temperature.", "The remaining notes are on the crystal's structure and ground state.", "In our tests on oxides, the gap in r²SCAN with a U missed measured ones by 0.5 eV on average, and was about as often too wide as too narrow.", "r²SCAN+U can choose the wrong magnetic order, or give one to a crystal that really has none."], "caution": "Some of these results are doubtful; see the notes after them.", "structure": {"cell": {"a": 5.824, "c": 8.22}, "sites": [["Co", "4c", 0.2498, 0.2498, 0.375], ["Ga", "4a", 0, 0.2556, 0], ["Al", "4b", 0.5, 0.2558, 0], ["O", "8d", 0.0319, 0.258, 0.7589], ["O", "8d", 0.2582, 0.4778, 0.9826]], "relaxed_in": "r²SCAN+U (U = 2.3 eV on Co)", "starting_structure": "a calculated one from the Open Quantum Materials Database"}, "values": {"neel_temperature_K": null, "mean_field_temperature_K": null, "curie_weiss_temperature_K": -52, "model_keeps_the_order": false, "magnon_bandwidth_meV": null, "mean_spins_with_what_they_induce_μB": {"Co": 3.0}, "chief_couplings": [{"pair": "Co–Co", "distance_Å": 3.56, "neighbours": 2, "spins": "opposed", "J_meV": -2.6}, {"pair": "Co–Co", "distance_Å": 3.56, "neighbours": 2, "spins": "opposed", "J_meV": -2.15}, {"pair": "Co–Co", "distance_Å": 5.82, "neighbours": 2, "spins": "parallel", "J_meV": -0.44}, {"pair": "Co–Co", "distance_Å": 5.82, "neighbours": 4, "spins": "parallel", "J_meV": -0.34}, {"pair": "Co–Co", "distance_Å": 5.82, "neighbours": 4, "spins": "parallel", "J_meV": -0.33}, {"pair": "Co–Co", "distance_Å": 5.82, "neighbours": 2, "spins": "parallel", "J_meV": -0.25}]}, "ground_state": {"method": "r²SCAN+U", "program": "dft", "energy_above_hull_meV_per_atom": 4, "magnetic_order": "antiferromagnetic"}, "notes_on_the_results": {"notes": ["They are fitted to E = −Σ J e·e over pairs of unit vectors, so a positive J favours parallel spins. There are 7 couplings, out to 6.8 Å, which take in those of longer bonds. Of the couplings, 1 is too small to tell from none, and taken as none. The fit has no separate term for 3 bonds within that reach, the shortest at 6.82 Å, so their couplings are either missing or taken in by others. The fit misses the energies by 0.02 meV per spin, where those energies span 9.6 meV per spin.", "All of one atom's couplings add up to: Co +5.45 meV. In such a sum each counts as positive where it favours this order. In the model, parallel spins lie 9.5 meV per spin above this order, with the structure held.", "Cooled in UppASD, the model ends in a spiral or canted state, 0.11 meV per spin below this order. That gain is 3.9% of the cooled state's energy. In that state the Co–Co pairs at 3.56 Å that are opposed in this order have a mean cosine of −0.70, and the Co–Co pairs at 5.82 Å that are parallel in this order have a mean cosine of +0.36.", "In a classical Monte Carlo (UppASD) the cooled state orders at 3.8 K, against 22 K in mean field. Since that state isn't the collinear order that was calculated, neither of its temperatures is given as a value."]}, "run_times": {"this_property": ["r²SCAN+U single point, 2 runs (28 atoms, 36 k-points, spin-polarised): 28 to 33 s each on 4 vCPUs (AMD EPYC).", "r²SCAN+U single point, 12 runs (spin-polarised): from 15 s (28 atoms, 36 k-points) to 25 s (56 atoms, 16 k-points) on 16 vCPUs (AMD EPYC), summing to 4.0 min.", "UppASD, classical Heisenberg Monte Carlo temperature scan with the model's ground state (4 spins and 32 couplings per cell, supercells of some thousands of spins): 31 s on 16 vCPUs (AMD EPYC).", "Together these used 76 vCPU-minutes."]}}